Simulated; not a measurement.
{"material": "amorphous SiO₂/largely crystalline HfO₂ with an oxide layer of 50% Na and 50% Tc, at 10.9×10¹⁴ cations/cm²", "family": "thinner and thicker dipole layers between amorphous silica and largely crystalline hafnia", "design": {"dopant": "Na", "codopant": "Tc", "share": 50, "cations": 12}, "added_cations_1e14_per_cm2": {"Na": 5.44, "Tc": 5.44}, "method": "Learned potentials made this structure. NEP89 quenched the two films, and PET-MAD relaxed them, and then, with every mass set to 25 u, melted the middle of the stack at 5000 K, held it at 3200 K for 4.5 ps, cooled it to 1400 K in 9 ps and then to 100 K, and relaxed it. r²SCAN at 500 eV (PAW, Γ point, dipole correction) then relaxed it for up to 12 steps, towards 0.12 eV/Å. Atoms tagged 0 stayed where the potentials put them, and those tagged 2 moved as one body. The undoped stacks' and crystalline oxides' values were calculated beforehand in the DFT code, with the same PAW files. A threshold shift is the vacuum step of a blank, which is the same stack with a layer of HfO₂, less this stack's. In trials with Tc alone, at eight cations a cell, no chain of bonds joined the silica to the hafnia in 8 of 11 cells. The shift of such a cell is that of two separate faces with the oxide between them, and not of a bonded gate stack. The blank's layer has as many cations as this one. What HSE06 adds to the blank is taken from a blank with eight. No cell was tested for whether bonds still join the silica to the hafnia.", "check_against_measurements": "At this dose the method failed its check. With La, Al and Y, mean shifts from the blank were 0.37 V off, where predicting no shift gives 0.29, though the three came out in the measured order. From the stack with no layer, which wasn't the check's zero, they were 0.20 V off. The measured values were interpolated or scaled from other doses, and the other elements and quantities are unchecked at this one. No measured shift was compared for Na. No measured shift was compared for Tc.", "limits": "There is no silicon channel, gate metal or fixed charge, and the layer was put at the interface by hand. The potentials have no explicit long-range electrostatics. PET-MAD's energies favour large dipoles more than r²SCAN's do, so it probably exaggerates differences between layers. The slab's free faces can set its gap. The melt's height is fixed by an assumed volume for each oxide, which the added thickness mostly repeats.", "note": "This is one small glass. Its step scatters from glass to glass by 0.6 to 1.2 V, depending on the layer, so only the mean of many is a prediction. A state's shares are as the DFT code divides it among the atoms, and another division would give other shares.", "zero_of_the_shifts": "The blank only adds HfO₂ to HfO₂, which should shift nothing, yet its vacuum step lies 0.41 ± 0.05 V from that of the stack with no layer, for an unknown cause. So the zero of these shifts is unsure by about that much, and those from the blank were mostly more negative than the measured ones.", "r2SCAN": {"vacuum_step_hafnia_less_silica_eV": 2.413, "slab_gap_eV": 0.877, "highest_filled_state_shares": {"O": 0.94, "Si": 0.0, "Hf": 0.05, "Na": 0.0, "Tc": 0.0}, "lowest_empty_state_shares": {"O": 0.44, "Si": 0.0, "Hf": 0.03, "Na": 0.01, "Tc": 0.52}, "threshold_shift_V": -4.352, "largest_force_left_eV_per_angstrom": 0.427, "dopants": {"Na": {"effective_coordination_number": 4.7, "oxygen_bond_angstrom": 2.37, "share_of_its_oxygens_on_Si": 0.12, "share_of_its_oxygens_on_Hf": 0.42}, "Tc": {"effective_coordination_number": 4.11, "oxygen_bond_angstrom": 1.74, "share_of_its_oxygens_on_Si": 0.04, "share_of_its_oxygens_on_Hf": 0.38}}, "Si_O_Si_bridges": 48, "oxygens_on_one_Si": 1, "O_O_bonds": 0}, "structure_from_the_learned_potentials": {"cell_angstrom": [10.5, 10.5, 32.0], "elements": "O O Si O O O O Si O O O Si O O O Si O Si Si O O O O O O O Si O Si Si O O O Si O O Si O Si O Si O O O O Si O O Si O Si O O O O Si O O Si O O Si Si O O Si Si O Si Si O O O Hf O Hf O Hf Hf Hf Hf Hf O O O O O Hf O O O O O O O Hf O Hf O Hf O Hf O O Hf O Hf O Hf O O O Hf O O O O Hf O O O O O Hf O Hf Hf O O O Hf O Hf O O O O Hf O Hf O O O O O O O Na O Tc O Na O Na Tc O Tc O Na Tc O O O Tc O O O O O Na O O O Tc O O O O Na O", "tags": "011101100111100111110100110110010101000001100110000011000111101100001101111222121222221211121211222122211122121111222122121211211211111122222121111111111111111111111111111111111111", "positions_angstrom": [[8.967, 6.445, 8.211], [9.99, 10.318, 12.675], [1.359, 3.378, 11.994], [5.035, 6.784, 9.756], [9.405, 0.626, 8.097], [8.638, 6.167, 12.438], [9.217, 4.854, 10.291], [9.169, 3.607, 6.342], [5.308, 5.463, 5.383], [4.48, 5.147, 11.7], [7.917, 8.823, 12.625], [7.673, 7.377, 11.944], [3.7, 7.839, 11.694], [7.286, 8.563, 7.974], [1.901, 3.538, 7.624], [0.79, 0.331, 11.87], [8.43, 10.449, 10.568], [2.028, 4.296, 9.037], [9.632, 10.338, 9.482], [2.871, 9.394, 9.71], [4.008, 9.13, 7.463], [3.584, 4.743, 9.152], [6.119, 5.39, 7.816], [0.86, 5.498, 8.884], [4.573, 10.434, 11.412], [7.594, 1.024, 12.898], [3.455, 10.267, 8.459], [8.046, 3.531, 12.185], [3.342, 9.37, 11.307], [6.698, 5.622, 6.264], [3.082, 10.198, 5.301], [0.479, 0.274, 10.253], [2.336, 0.606, 7.635], [8.437, 10.292, 12.212], [7.866, 4.524, 5.917], [1.027, 1.843, 12.29], [9.377, 0.523, 6.47], [7.292, 7.122, 5.908], [1.704, 3.716, 6.021], [3.676, 7.601, 5.168], [1.979, 0.696, 6.04], [2.065, 9.872, 12.15], [6.133, 7.026, 12.216], [3.804, 6.419, 7.348], [4.608, 0.813, 8.982], [4.227, 3.624, 12.184], [6.435, 1.811, 10.747], [8.884, 2.026, 6.017], [8.414, 7.812, 8.885], [9.402, 3.874, 7.927], [4.685, 5.792, 8.539], [0.396, 0.261, 5.892], [1.553, 3.536, 10.364], [8.607, 6.103, 15.264], [2.661, 4.949, 5.458], [9.754, 5.168, 8.832], [0.123, 4.007, 5.659], [0.1, 4.309, 12.439], [6.924, 2.371, 12.215], [6.551, 9.874, 16.365], [7.844, 7.527, 10.34], [7.172, 8.71, 6.34], [9.123, 4.712, 11.897], [4.007, 2.539, 10.949], [8.358, 9.813, 5.971], [4.127, 9.036, 5.847], [3.829, 6.07, 5.765], [2.122, 2.226, 5.464], [4.816, 6.681, 11.379], [4.92, 1.278, 10.516], [5.762, 9.239, 5.674], [9.769, 8.749, 9.033], [9.001, 5.666, 18.014], [10.472, 6.239, 19.407], [8.934, 4.392, 21.356], [3.801, 9.349, 25.298], [0.299, 5.468, 26.777], [2.048, 1.512, 26.401], [5.597, 5.82, 22.733], [7.296, 4.105, 25.308], [3.931, 3.055, 21.538], [2.049, 6.764, 26.406], [9.039, 5.515, 24.826], [7.301, 7.913, 26.832], [9.036, 0.264, 24.814], [0.298, 7.91, 26.828], [0.191, 8.171, 19.221], [0.298, 4.102, 25.303], [7.246, 9.696, 23.137], [2.034, 2.134, 21.22], [5.422, 7.248, 21.124], [5.551, 8.234, 25.017], [7.219, 4.37, 23.238], [2.047, 5.514, 24.822], [1.552, 5.79, 18.18], [0.28, 8.38, 21.473], [7.296, 2.66, 26.83], [7.298, 9.351, 25.298], [9.045, 2.988, 25.014], [8.999, 5.9, 22.713], [9.048, 8.234, 25.014], [0.297, 9.35, 25.299], [7.293, 0.218, 26.772], [3.38, 8.138, 19.866], [2.292, 4.127, 18.9], [0.265, 9.628, 23.203], [9.044, 1.514, 26.4], [5.547, 2.988, 25.016], [1.999, 0.559, 22.7], [5.55, 5.517, 24.824], [3.836, 1.563, 22.951], [0.288, 6.947, 23.071], [7.31, 3.148, 21.606], [1.777, 10.171, 17.676], [3.8, 0.215, 26.771], [2.05, 2.985, 25.011], [0.299, 2.658, 26.823], [8.999, 0.416, 22.668], [5.546, 0.265, 24.812], [3.799, 7.909, 26.828], [0.476, 4.319, 22.993], [2.049, 8.235, 25.014], [7.276, 6.857, 22.886], [5.55, 6.764, 26.41], [3.98, 9.512, 23.119], [0.076, 3.03, 21.421], [5.546, 1.511, 26.401], [2.118, 9.469, 21.442], [3.754, 4.4, 23.16], [0.29, 0.217, 26.77], [5.647, 0.472, 22.734], [1.672, 2.458, 17.718], [1.979, 5.721, 22.593], [8.934, 1.885, 21.082], [3.625, 7.034, 22.656], [5.626, 4.458, 21.259], [7.295, 5.468, 26.788], [9.047, 6.765, 26.41], [3.795, 2.657, 26.83], [3.799, 4.101, 25.304], [2.046, 0.262, 24.818], [4.354, 4.988, 14.676], [3.798, 5.467, 26.78], [2.867, 4.638, 20.755], [5.185, 9.759, 21.032], [3.823, 4.789, 17.478], [2.65, 6.873, 15.716], [7.76, 1.31, 16.08], [6.777, 8.594, 18.848], [1.021, 1.01, 16.979], [5.716, 2.308, 17.062], [1.494, 7.747, 8.739], [1.862, 4.252, 15.504], [2.187, 7.951, 17.84], [5.66, 9.223, 17.685], [8.288, 3.526, 16.204], [8.098, 5.189, 16.584], [6.884, 0.867, 18.979], [9.031, 9.838, 18.932], [3.168, 5.258, 15.866], [4.685, 7.916, 17.197], [2.725, 3.698, 12.8], [0.446, 4.017, 19.685], [5.823, 2.195, 18.746], [5.57, 2.991, 12.917], [9.233, 6.948, 20.978], [6.463, 5.532, 16.892], [9.258, 9.685, 21.134], [9.814, 0.841, 17.224], [7.396, 8.371, 21.169], [0.233, 1.578, 22.9], [4.605, 10.434, 18.29], [5.659, 1.886, 21.118], [4.048, 8.425, 21.384], [7.304, 1.706, 23.026], [1.334, 1.0, 15.323], [6.851, 3.505, 19.203], [1.348, 6.601, 20.905], [5.497, 5.832, 19.086], [4.145, 2.724, 19.297]]}, "structure_after_r2SCAN": {"cell_angstrom": [10.5, 10.5, 32.0], "elements": "O O Si O O O O Si O O O Si O O O Si O Si Si O O O O O O O Si O Si Si O O O Si O O Si O Si O Si O O O O Si O O Si O Si O O O O Si O O Si O O Si Si O O Si Si O Si Si O O O Hf O Hf O Hf Hf Hf Hf Hf O O O O O Hf O O O O O O O Hf O Hf O Hf O Hf O O Hf O Hf O Hf O O O Hf O O O O Hf O O O O O Hf O Hf Hf O O O Hf O Hf O O O O Hf O Hf O O O O O O O Na O Tc O Na O Na Tc O Tc O Na Tc O O O Tc O O O O O Na O O O Tc O O O O Na O", "tags": "011101100111100111110100110110010101000001100110000011000111101100001101111222121222221211121211222122211122121111222122121211211211111122222121111111111111111111111111111111111111", "positions_angstrom": [[8.967, 6.445, 8.211], [10.037, 10.154, 12.623], [1.286, 3.341, 11.926], [5.003, 6.759, 9.774], [9.405, 0.626, 8.097], [8.576, 6.124, 12.423], [9.183, 4.875, 10.269], [9.169, 3.607, 6.342], [5.308, 5.463, 5.383], [4.396, 5.119, 11.724], [7.899, 8.778, 12.613], [7.632, 7.342, 11.937], [3.662, 7.831, 11.687], [7.286, 8.563, 7.974], [1.901, 3.538, 7.624], [0.792, 0.302, 11.849], [8.461, 10.399, 10.549], [2.034, 4.29, 9.035], [9.654, 10.316, 9.469], [2.9, 9.391, 9.716], [4.008, 9.13, 7.463], [3.591, 4.722, 9.124], [6.119, 5.39, 7.816], [0.86, 5.498, 8.884], [4.652, 10.399, 11.387], [7.68, 0.971, 12.844], [3.455, 10.267, 8.459], [8.114, 3.456, 12.108], [3.396, 9.388, 11.312], [6.698, 5.622, 6.264], [3.082, 10.198, 5.301], [0.526, 0.18, 10.217], [2.336, 0.606, 7.635], [8.474, 10.218, 12.194], [7.866, 4.524, 5.917], [0.767, 1.849, 12.173], [9.377, 0.523, 6.47], [7.292, 7.122, 5.908], [1.704, 3.716, 6.021], [3.676, 7.601, 5.168], [1.979, 0.696, 6.04], [2.132, 9.952, 12.139], [6.093, 7.008, 12.198], [3.804, 6.419, 7.348], [4.608, 0.813, 8.982], [4.238, 3.653, 12.508], [6.48, 1.77, 10.689], [8.884, 2.026, 6.017], [8.414, 7.812, 8.885], [9.402, 3.874, 7.927], [4.685, 5.792, 8.539], [0.396, 0.261, 5.892], [1.518, 3.481, 10.3], [8.821, 6.031, 15.207], [2.661, 4.949, 5.458], [9.754, 5.168, 8.832], [0.123, 4.007, 5.659], [0.108, 4.372, 12.368], [6.985, 2.303, 12.166], [7.104, 9.607, 16.127], [7.839, 7.516, 10.331], [7.172, 8.71, 6.34], [9.108, 4.695, 11.875], [4.046, 2.529, 11.106], [8.358, 9.813, 5.971], [4.127, 9.036, 5.847], [3.829, 6.07, 5.765], [2.122, 2.226, 5.464], [4.76, 6.631, 11.404], [4.924, 1.313, 10.544], [5.762, 9.239, 5.674], [9.771, 8.734, 8.997], [9.621, 5.205, 17.748], [11.122, 5.792, 19.172], [9.565, 3.879, 21.106], [4.411, 8.85, 25.069], [0.909, 4.969, 26.548], [2.658, 1.014, 26.172], [6.216, 5.333, 22.534], [7.906, 3.606, 25.079], [4.536, 2.566, 21.31], [2.659, 6.266, 26.177], [9.649, 5.016, 24.597], [7.911, 7.414, 26.603], [9.647, -0.235, 24.585], [0.909, 7.412, 26.599], [0.803, 7.683, 18.905], [0.908, 3.603, 25.074], [7.857, 9.201, 22.893], [2.65, 1.576, 20.976], [6.015, 6.728, 20.941], [6.162, 7.736, 24.788], [7.85, 3.88, 22.989], [2.658, 5.015, 24.593], [2.258, 5.259, 17.965], [0.888, 7.874, 21.279], [7.906, 2.161, 26.601], [7.908, 8.852, 25.069], [9.655, 2.49, 24.785], [9.613, 5.379, 22.486], [9.658, 7.736, 24.785], [0.908, 8.851, 25.07], [7.903, -0.281, 26.543], [4.07, 7.642, 19.597], [2.864, 3.541, 18.707], [0.905, 9.134, 22.96], [9.654, 1.015, 26.171], [6.157, 2.489, 24.787], [2.63, 0.046, 22.481], [6.16, 5.018, 24.595], [4.474, 1.075, 22.699], [0.89, 6.452, 22.844], [7.937, 2.664, 21.352], [2.462, 9.634, 16.734], [4.41, -0.284, 26.542], [2.66, 2.486, 24.782], [0.909, 2.159, 26.594], [9.611, -0.082, 22.44], [6.156, -0.234, 24.583], [4.409, 7.41, 26.599], [1.08, 3.821, 22.752], [2.659, 7.736, 24.785], [7.905, 6.358, 22.646], [6.16, 6.265, 26.181], [4.562, 9.036, 22.888], [0.7, 2.508, 21.2], [6.157, 1.012, 26.172], [2.776, 8.904, 21.212], [4.355, 3.915, 22.927], [0.901, -0.282, 26.542], [6.27, -0.039, 22.506], [2.38, 1.865, 17.395], [2.589, 5.216, 22.38], [9.556, 1.373, 20.865], [4.202, 6.565, 22.434], [6.213, 3.945, 21.065], [7.906, 4.969, 26.559], [9.658, 6.266, 26.181], [4.406, 2.158, 26.601], [4.409, 3.602, 25.076], [2.656, -0.237, 24.589], [4.338, 4.372, 14.138], [4.409, 4.968, 26.551], [3.372, 4.108, 20.57], [5.805, 9.246, 20.805], [4.269, 4.123, 16.938], [3.14, 6.437, 15.547], [8.346, 1.078, 16.142], [7.361, 8.196, 18.535], [1.632, 0.592, 16.465], [6.223, 1.935, 16.94], [1.391, 7.745, 9.215], [1.895, 3.978, 15.413], [2.803, 7.572, 17.704], [6.24, 8.946, 17.46], [8.697, 3.332, 15.806], [8.513, 4.918, 16.432], [7.635, 0.45, 18.64], [9.672, 9.373, 18.705], [3.364, 4.764, 15.596], [5.196, 7.732, 16.896], [2.604, 3.584, 12.75], [1.033, 3.397, 19.371], [6.457, 1.717, 18.602], [5.692, 2.888, 12.909], [9.869, 6.436, 20.723], [6.928, 5.152, 16.992], [9.881, 9.174, 20.91], [10.478, 0.394, 16.926], [8.004, 7.858, 20.92], [0.856, 1.078, 22.677], [5.252, 10.175, 18.179], [6.273, 1.346, 20.771], [4.641, 7.948, 21.168], [7.882, 1.217, 22.758], [1.701, 0.956, 14.806], [7.485, 3.042, 19.049], [1.966, 6.118, 20.665], [5.98, 5.271, 19.104], [4.745, 2.404, 19.098]]}, "run_times": ["melt and quench of 2 cells with the learned potential PET-MAD, 64 runs (180 atoms): 3,535 to 6,091 s each on 4 vCPUs (AMD EPYC).", "r²SCAN relaxation, 128 runs (180 atoms): 208 to 1,401 s each on 16 vCPUs (AMD EPYC, Intel Xeon).", "HSE06 single point (180 atoms): 2,008 s on 16 vCPUs (AMD EPYC)."]}